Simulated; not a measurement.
{"formula": "SrCaTi2O6", "space_group": "Pmc2_1", "property": "infrared spectrum", "method": {"name": "r²SCAN, from the harmonic vibrations at Γ and the Born charges", "program": "dft", "known_error": "In our tests of r²SCAN on 200 measured infrared and Raman lines of 41 crystals, half of the frequencies were within 1.6% and nine in ten within 7%, soft ones worst, but no intensity was compared with a measurement."}, "notes": ["By symmetry, the optical modes are 13A2, seen in Raman spectra alone; and 16A1 + 12B1 + 16B2, seen in both Raman and infrared spectra.", "Only a few kinds of bond are examined in naming a mode's motion, so it may also stretch others.", "The lines are at their harmonic, transverse frequencies. Stability away from Γ wasn't calculated. Intensities are areas, averaged over directions and for a mole of the formula as it's written. A relative one has the largest as 100, and is null where symmetry forbids the line. Brackets give the direction of the field that is absorbed. Only the main shares of the kinetic energy are given.", "The remaining notes are on the crystal's structure and ground state.", "The gap in r²SCAN is typically 20 to 30% too narrow, by our tests."], "caution": "Some of these results are doubtful; see the notes after them.", "values": {"infrared_active_lines": 44, "strongest_line_cm-1": 63, "its_intensity_km_per_mol": 4120, "total_intensity_km_per_mol": 18935, "highest_polar_longitudinal_frequency_cm-1": 806, "lines": [{"frequency_cm-1": 63, "symmetry": "B1 (∥ a)", "relative_intensity": 100, "raman_active": true, "kinetic_energy": "O 75%, Ti 19%", "motion": "stretches Ti–O"}, {"frequency_cm-1": 100, "symmetry": "B2 (∥ b)", "relative_intensity": 32, "raman_active": true, "kinetic_energy": "O 89%"}, {"frequency_cm-1": 103, "symmetry": "A1 (∥ c)", "relative_intensity": 2, "raman_active": true, "kinetic_energy": "O 64%, Sr 21%"}, {"frequency_cm-1": 112, "symmetry": "A2", "relative_intensity": null, "raman_active": true, "kinetic_energy": "Ti 42%, Sr 37%"}, {"frequency_cm-1": 117, "symmetry": "A1 (∥ c)", "relative_intensity": 8, "raman_active": true, "kinetic_energy": "Sr 69%, O 23%"}, {"frequency_cm-1": 118, "symmetry": "B2 (∥ b)", "relative_intensity": 4, "raman_active": true, "kinetic_energy": "Sr 74%"}, {"frequency_cm-1": 120, "symmetry": "B1 (∥ a)", "relative_intensity": 26, "raman_active": true, "kinetic_energy": "O 50%, Ti 40%"}, {"frequency_cm-1": 121, "symmetry": "A2", "relative_intensity": null, "raman_active": true, "kinetic_energy": "Ti 60%, Sr 30%"}, {"frequency_cm-1": 140, "symmetry": "A1 (∥ c)", "relative_intensity": 0, "raman_active": true, "kinetic_energy": "Ca 42%, O 27%, Sr 23%"}, {"frequency_cm-1": 144, "symmetry": "B2 (∥ b)", "relative_intensity": 17, "raman_active": true, "kinetic_energy": "Ca 49%, Sr 36%"}, {"frequency_cm-1": 153, "symmetry": "A2", "relative_intensity": null, "raman_active": true, "kinetic_energy": "Ti 86%"}, {"frequency_cm-1": 165, "symmetry": "B1 (∥ a)", "relative_intensity": 6, "raman_active": true, "kinetic_energy": "Ti 64%, O 30%"}, {"frequency_cm-1": 174, "symmetry": "A2", "relative_intensity": null, "raman_active": true, "kinetic_energy": "Ca 61%, Sr 27%"}, {"frequency_cm-1": 178, "symmetry": "B2 (∥ b)", "relative_intensity": 15, "raman_active": true, "kinetic_energy": "Ca 43%, Sr 35%, O 19%"}, {"frequency_cm-1": 179, "symmetry": "A1 (∥ c)", "relative_intensity": 55, "raman_active": true, "kinetic_energy": "O 47%, Ca 35%, Sr 16%"}, {"frequency_cm-1": 180, "symmetry": "B1 (∥ a)", "relative_intensity": 4, "raman_active": true, "kinetic_energy": "O 46%, Sr 36%, Ti 17%"}, {"frequency_cm-1": 190, "symmetry": "A1 (∥ c)", "relative_intensity": 2, "raman_active": true, "kinetic_energy": "Ca 56%, Sr 28%"}, {"frequency_cm-1": 192, "symmetry": "B2 (∥ b)", "relative_intensity": 43, "raman_active": true, "kinetic_energy": "O 52%, Ca 37%"}, {"frequency_cm-1": 202, "symmetry": "B2 (∥ b)", "relative_intensity": 16, "raman_active": true, "kinetic_energy": "Ti 52%, Ca 35%"}, {"frequency_cm-1": 208, "symmetry": "A1 (∥ c)", "relative_intensity": 23, "raman_active": true, "kinetic_energy": "O 40%, Ti 35%, Ca 25%"}, {"frequency_cm-1": 210, "symmetry": "A2", "relative_intensity": null, "raman_active": true, "kinetic_energy": "O 82%"}, {"frequency_cm-1": 214, "symmetry": "B1 (∥ a)", "relative_intensity": 0, "raman_active": true, "kinetic_energy": "Ca 80%"}, {"frequency_cm-1": 233, "symmetry": "A1 (∥ c)", "relative_intensity": 23, "raman_active": true, "kinetic_energy": "O 57%, Ti 32%"}, {"frequency_cm-1": 245, "symmetry": "B1 (∥ a)", "relative_intensity": 0, "raman_active": true, "kinetic_energy": "O 67%, Ti 21%"}, {"frequency_cm-1": 263, "symmetry": "A1 (∥ c)", "relative_intensity": 2, "raman_active": true, "kinetic_energy": "O 87%"}, {"frequency_cm-1": 266, "symmetry": "B2 (∥ b)", "relative_intensity": 0, "raman_active": true, "kinetic_energy": "O 81%"}, {"frequency_cm-1": 268, "symmetry": "A2", "relative_intensity": null, "raman_active": true, "kinetic_energy": "O 97%"}, {"frequency_cm-1": 298, "symmetry": "B2 (∥ b)", "relative_intensity": 0, "raman_active": true, "kinetic_energy": "O 95%"}, {"frequency_cm-1": 301, "symmetry": "A1 (∥ c)", "relative_intensity": 3, "raman_active": true, "kinetic_energy": "O 68%, Ti 29%"}, {"frequency_cm-1": 314, "symmetry": "A1 (∥ c)", "relative_intensity": 1, "raman_active": true, "kinetic_energy": "O 69%, Ti 24%"}, {"frequency_cm-1": 328, "symmetry": "A1 (∥ c)", "relative_intensity": 0, "raman_active": true, "kinetic_energy": "O 100%"}, {"frequency_cm-1": 332, "symmetry": "B2 (∥ b)", "relative_intensity": 0, "raman_active": true, "kinetic_energy": "O 94%"}, {"frequency_cm-1": 342, "symmetry": "B1 (∥ a)", "relative_intensity": 0, "raman_active": true, "kinetic_energy": "O 92%"}, {"frequency_cm-1": 349, "symmetry": "A2", "relative_intensity": null, "raman_active": true, "kinetic_energy": "O 98%"}, {"frequency_cm-1": 358, "symmetry": "B2 (∥ b)", "relative_intensity": 1, "raman_active": true, "kinetic_energy": "O 98%"}, {"frequency_cm-1": 378, "symmetry": "B1 (∥ a)", "relative_intensity": 2, "raman_active": true, "kinetic_energy": "Ti 62%, O 37%", "motion": "stretches Ti–O"}, {"frequency_cm-1": 397, "symmetry": "A2", "relative_intensity": null, "raman_active": true, "kinetic_energy": "Ti 67%, O 33%", "motion": "stretches Ti–O"}, {"frequency_cm-1": 431, "symmetry": "B2 (∥ b)", "relative_intensity": 3, "raman_active": true, "kinetic_energy": "Ti 93%", "motion": "stretches Ti–O"}, {"frequency_cm-1": 433, "symmetry": "A1 (∥ c)", "relative_intensity": 0, "raman_active": true, "kinetic_energy": "O 67%, Ti 28%", "motion": "stretches Ti–O"}, {"frequency_cm-1": 438, "symmetry": "A2", "relative_intensity": null, "raman_active": true, "kinetic_energy": "O 89%", "motion": "stretches Ti–O"}, {"frequency_cm-1": 451, "symmetry": "B2 (∥ b)", "relative_intensity": 0, "raman_active": true, "kinetic_energy": "O 91%"}, {"frequency_cm-1": 452, "symmetry": "A2", "relative_intensity": null, "raman_active": true, "kinetic_energy": "O 98%"}, {"frequency_cm-1": 457, "symmetry": "A1 (∥ c)", "relative_intensity": 0, "raman_active": true, "kinetic_energy": "O 96%"}, {"frequency_cm-1": 478, "symmetry": "B2 (∥ b)", "relative_intensity": 0, "raman_active": true, "kinetic_energy": "O 68%, Ti 29%"}, {"frequency_cm-1": 487, "symmetry": "B2 (∥ b)", "relative_intensity": 0, "raman_active": true, "kinetic_energy": "O 63%, Ti 32%"}, {"frequency_cm-1": 505, "symmetry": "A2", "relative_intensity": null, "raman_active": true, "kinetic_energy": "O 96%", "motion": "stretches Ti–O"}, {"frequency_cm-1": 511, "symmetry": "B1 (∥ a)", "relative_intensity": 0, "raman_active": true, "kinetic_energy": "O 99%", "motion": "stretches Ti–O"}, {"frequency_cm-1": 523, "symmetry": "B1 (∥ a)", "relative_intensity": 16, "raman_active": true, "kinetic_energy": "O 99%", "motion": "stretches Ti–O"}, {"frequency_cm-1": 530, "symmetry": "A2", "relative_intensity": null, "raman_active": true, "kinetic_energy": "O 86%", "motion": "stretches Ti–O"}, {"frequency_cm-1": 540, "symmetry": "B2 (∥ b)", "relative_intensity": 22, "raman_active": true, "kinetic_energy": "O 99%", "motion": "stretches Ti–O"}, {"frequency_cm-1": 543, "symmetry": "A1 (∥ c)", "relative_intensity": 25, "raman_active": true, "kinetic_energy": "O 99%", "motion": "stretches Ti–O"}, {"frequency_cm-1": 550, "symmetry": "A1 (∥ c)", "relative_intensity": 0, "raman_active": true, "kinetic_energy": "Ti 50%, O 48%"}, {"frequency_cm-1": 557, "symmetry": "B1 (∥ a)", "relative_intensity": 1, "raman_active": true, "kinetic_energy": "O 71%, Ti 29%", "motion": "stretches Ti–O"}, {"frequency_cm-1": 588, "symmetry": "A1 (∥ c)", "relative_intensity": 0, "raman_active": true, "kinetic_energy": "O 65%, Ti 34%", "motion": "stretches Ti–O"}, {"frequency_cm-1": 750, "symmetry": "B1 (∥ a)", "relative_intensity": 3, "raman_active": true, "kinetic_energy": "O 98%", "motion": "stretches Ti–O"}, {"frequency_cm-1": 798, "symmetry": "B2 (∥ b)", "relative_intensity": 0, "raman_active": true, "kinetic_energy": "O 98%", "motion": "stretches Ti–O"}, {"frequency_cm-1": 828, "symmetry": "A2", "relative_intensity": null, "raman_active": true, "kinetic_energy": "O 99%", "motion": "stretches Ti–O"}]}, "structure": {"cell": {"a": 7.712, "b": 5.474, "c": 5.499}, "sites": [["Sr", "2a", 0, 0.2512, 0], ["Ca", "2b", 0.5, 0.2449, 0.0496], ["Ti", "4c", 0.255, 0.2541, 0.5239], ["O", "2a", 0, 0.2049, 0.5101], ["O", "2b", 0.5, 0.3168, 0.4894], ["O", "4c", 0.2286, 0.4738, 0.2286], ["O", "4c", 0.287, 0.0289, 0.783]], "relaxed_in": "r²SCAN", "starting_structure": "a calculated one from the Alexandria database"}, "ground_state": {"method": "r²SCAN", "program": "dft", "energy_above_hull_meV_per_atom": 13, "magnetic_order": "none"}, "notes_on_the_results": {"notes": ["The Born charges, as means over directions and each element's atoms, are 2.50 for Sr, 2.46 for Ca, 6.63 for Ti and −3.04 for O. A line's dipole needn't follow from the mean Born charges, since their principal values run from −5.47 to −1.86 for O.", "The polar mode at 63 cm⁻¹ is so soft that a small error in the forces would move it far."]}, "run_times": {"this_property": ["r²SCAN DFPT Γ-point phonons, permittivity and Born charges with their ground state (20 atoms, 72 k-points, further k-points of its own for the field's response): 68 s on 16 vCPUs (AMD EPYC).", "r²SCAN DFPT Γ-point phonons with their ground state (20 atoms, 240 k-points): 2.2 min on 16 vCPUs (AMD EPYC).", "Together these used 53 vCPU-minutes."]}}